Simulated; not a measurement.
{"series": "N going under Mo(100)", "what_changes": "the coverage", "about": "These values are gathered from the members' own records, and the series may have further members that aren't given here. A pair of members is compared in the methods that have both. The methods disagree on it if two put it in opposite orders, each by more than any stated margin, and it's otherwise too close to tell if one is within that margin. Signs are counted likewise. A percentage is null where the mean size is within the margin. Agreement between methods doesn't show that they're right.", "quantities": [{"quantity": "the shallow state's energy over that on the face, in eV", "methods_and_checks": ["Plane-wave PAW DFT in VASP 6.6.1, with its usual datasets at 450 eV. rev-vdW-DF2 made the structures, from the proposals of the learned potential PET-MAD. RPBE, BEEF-vdW and r²SCAN+rVV10 are single points on those, with all lengths scaled to each one's own lattice. The face is an ideal one, in a small cell with no other defect, and energies are electronic unless they say otherwise. The shallow zone is the first 2 to 3 Å under the face, and the deep one the next as many. The values are for one atom going under, while any others stay on the face. Our check against measurements, mostly quoted ones, had only lone atoms in pure metals, with no halogen and only two on a lattice site. It added the interstitials' zero-point energies. For the deepest H's energy against the enthalpy of solution in the bulk, in 14 cases (H), rev-vdW-DF2 was off by a mean 0.11 eV (24% of their mean size), and by 21% in the changes between them, which met our mark. The first figure is 42% in RPBE, 52% in BEEF-vdW and 23% in r²SCAN+rVV10. For the face's state against the deepest, beside the enthalpy of segregation, in 15 cases (C, S, Si and H), rev-vdW-DF2 was off by a mean 0.29 eV (23% of their mean size), and by 56% in the changes between them, which missed our mark. The first figure is 25% in RPBE, 25% in BEEF-vdW and 30% in r²SCAN+rVV10. Those on a lattice site were off by 0.70 eV (50%) and 0.75 eV (79%), against measurements that we had marked beforehand as weak. For the barriers against measured ones, most of which are of diffusion in the bulk and were set beside the inner hop's, in 15 cases (C, H, N and O), rev-vdW-DF2 was off by a mean 0.24 eV (18% of their mean size), and by 34% in the changes between them, which missed our mark. The first figure is 17% in RPBE, 19% in BEEF-vdW and 19% in r²SCAN+rVV10."], "members": [{"member": "1.3 on each nm²", "note": "The state on the face may be a magnet, as its test with spin gave no usable energy. The shallow state may be a magnet, as its test with spin gave no usable energy.", "rev-vdW-DF2": 1.99, "RPBE": 2.09, "BEEF-vdW": 2.1, "r²SCAN+rVV10": 2.11}, {"member": "5.0 on each nm²", "rev-vdW-DF2": 2.31, "RPBE": 2.29, "BEEF-vdW": 2.37, "r²SCAN+rVV10": 2.49}, {"member": "10.1 on each nm²", "rev-vdW-DF2": 1.67, "RPBE": 1.26, "BEEF-vdW": 1.43, "r²SCAN+rVV10": 1.51}], "agreement": {"margin": 0.05, "all methods": {"on_each_member's_sign": {"agree": 3, "disagree": 0}, "on_each_pair's_order": {"agree": 3, "disagree": 0}}, "RPBE against rev-vdW-DF2": {"on_each_member's_sign": {"agree": 3, "disagree": 0}, "on_each_pair's_order": {"agree": 3, "disagree": 0}, "mean_difference": -0.11, "mean_absolute_difference_as_percent_of_the_mean_size": 8.9, "mean_absolute_difference_in_changes_between_members_as_percent_of_their_mean_size": 79.7}, "BEEF-vdW against rev-vdW-DF2": {"on_each_member's_sign": {"agree": 3, "disagree": 0}, "on_each_pair's_order": {"agree": 3, "disagree": 0}, "mean_difference": -0.0233, "mean_absolute_difference_as_percent_of_the_mean_size": 6.9, "mean_absolute_difference_in_changes_between_members_as_percent_of_their_mean_size": 54.7}, "r²SCAN+rVV10 against rev-vdW-DF2": {"on_each_member's_sign": {"agree": 3, "disagree": 0}, "on_each_pair's_order": {"agree": 3, "disagree": 0}, "mean_difference": 0.0467, "mean_absolute_difference_as_percent_of_the_mean_size": 7.7, "mean_absolute_difference_in_changes_between_members_as_percent_of_their_mean_size": 53.1}}}, {"quantity": "the deep state's energy over that on the face, in eV", "methods_and_checks": ["Plane-wave PAW DFT in VASP 6.6.1, with its usual datasets at 450 eV. rev-vdW-DF2 made the structures, from the proposals of the learned potential PET-MAD. RPBE, BEEF-vdW and r²SCAN+rVV10 are single points on those, with all lengths scaled to each one's own lattice. The face is an ideal one, in a small cell with no other defect, and energies are electronic unless they say otherwise. The shallow zone is the first 2 to 3 Å under the face, and the deep one the next as many. The values are for one atom going under, while any others stay on the face. Our check against measurements, mostly quoted ones, had only lone atoms in pure metals, with no halogen and only two on a lattice site. It added the interstitials' zero-point energies. For the deepest H's energy against the enthalpy of solution in the bulk, in 14 cases (H), rev-vdW-DF2 was off by a mean 0.11 eV (24% of their mean size), and by 21% in the changes between them, which met our mark. The first figure is 42% in RPBE, 52% in BEEF-vdW and 23% in r²SCAN+rVV10. For the face's state against the deepest, beside the enthalpy of segregation, in 15 cases (C, S, Si and H), rev-vdW-DF2 was off by a mean 0.29 eV (23% of their mean size), and by 56% in the changes between them, which missed our mark. The first figure is 25% in RPBE, 25% in BEEF-vdW and 30% in r²SCAN+rVV10. Those on a lattice site were off by 0.70 eV (50%) and 0.75 eV (79%), against measurements that we had marked beforehand as weak. For the barriers against measured ones, most of which are of diffusion in the bulk and were set beside the inner hop's, in 15 cases (C, H, N and O), rev-vdW-DF2 was off by a mean 0.24 eV (18% of their mean size), and by 34% in the changes between them, which missed our mark. The first figure is 17% in RPBE, 19% in BEEF-vdW and 19% in r²SCAN+rVV10."], "members": [{"member": "1.3 on each nm²", "note": "The state on the face may be a magnet, as its test with spin gave no usable energy. The shallow state may be a magnet, as its test with spin gave no usable energy.", "rev-vdW-DF2": 2.57, "RPBE": 2.6, "BEEF-vdW": 2.61, "r²SCAN+rVV10": 2.61}, {"member": "5.0 on each nm²", "rev-vdW-DF2": 2.01, "RPBE": 2.01, "BEEF-vdW": 2.1, "r²SCAN+rVV10": 2.08}, {"member": "10.1 on each nm²", "rev-vdW-DF2": 2.03, "RPBE": 1.95, "BEEF-vdW": 2.07, "r²SCAN+rVV10": 2.05}], "agreement": {"margin": 0.05, "all methods": {"on_each_member's_sign": {"agree": 3, "disagree": 0}, "on_each_pair's_order": {"agree": 2, "disagree": 0, "too_close_to_tell": 1}}, "RPBE against rev-vdW-DF2": {"on_each_member's_sign": {"agree": 3, "disagree": 0}, "on_each_pair's_order": {"agree": 2, "disagree": 0, "too_close_to_tell": 1}, "mean_difference": -0.0167, "mean_absolute_difference_as_percent_of_the_mean_size": 1.7, "mean_absolute_difference_in_changes_between_members_as_percent_of_their_mean_size": 19.6}, "BEEF-vdW against rev-vdW-DF2": {"on_each_member's_sign": {"agree": 3, "disagree": 0}, "on_each_pair's_order": {"agree": 2, "disagree": 0, "too_close_to_tell": 1}, "mean_difference": 0.0567, "mean_absolute_difference_as_percent_of_the_mean_size": 2.6, "mean_absolute_difference_in_changes_between_members_as_percent_of_their_mean_size": 8.9}, "r²SCAN+rVV10 against rev-vdW-DF2": {"on_each_member's_sign": {"agree": 3, "disagree": 0}, "on_each_pair's_order": {"agree": 2, "disagree": 0, "too_close_to_tell": 1}, "mean_difference": 0.0433, "mean_absolute_difference_as_percent_of_the_mean_size": 2.0, "mean_absolute_difference_in_changes_between_members_as_percent_of_their_mean_size": 8.9}}}, {"quantity": "the barrier from the face to the shallow state, in eV", "methods_and_checks": ["Plane-wave PAW DFT in VASP 6.6.1, with its usual datasets at 450 eV. rev-vdW-DF2 made the structures, from the proposals of the learned potential PET-MAD. RPBE, BEEF-vdW and r²SCAN+rVV10 are single points on those, with all lengths scaled to each one's own lattice. The face is an ideal one, in a small cell with no other defect, and energies are electronic unless they say otherwise. The shallow zone is the first 2 to 3 Å under the face, and the deep one the next as many. The values are for one atom going under, while any others stay on the face. Our check against measurements, mostly quoted ones, had only lone atoms in pure metals, with no halogen and only two on a lattice site. It added the interstitials' zero-point energies. For the deepest H's energy against the enthalpy of solution in the bulk, in 14 cases (H), rev-vdW-DF2 was off by a mean 0.11 eV (24% of their mean size), and by 21% in the changes between them, which met our mark. The first figure is 42% in RPBE, 52% in BEEF-vdW and 23% in r²SCAN+rVV10. For the face's state against the deepest, beside the enthalpy of segregation, in 15 cases (C, S, Si and H), rev-vdW-DF2 was off by a mean 0.29 eV (23% of their mean size), and by 56% in the changes between them, which missed our mark. The first figure is 25% in RPBE, 25% in BEEF-vdW and 30% in r²SCAN+rVV10. Those on a lattice site were off by 0.70 eV (50%) and 0.75 eV (79%), against measurements that we had marked beforehand as weak. For the barriers against measured ones, most of which are of diffusion in the bulk and were set beside the inner hop's, in 15 cases (C, H, N and O), rev-vdW-DF2 was off by a mean 0.24 eV (18% of their mean size), and by 34% in the changes between them, which missed our mark. The first figure is 17% in RPBE, 19% in BEEF-vdW and 19% in r²SCAN+rVV10."], "members": [{"member": "1.3 on each nm²", "note": "The state on the face may be a magnet, as its test with spin gave no usable energy. The shallow state may be a magnet, as its test with spin gave no usable energy.", "rev-vdW-DF2": 3.93, "RPBE": 3.86, "BEEF-vdW": 3.87, "r²SCAN+rVV10": 4.15}, {"member": "5.0 on each nm²", "rev-vdW-DF2": 2.45, "RPBE": 2.37, "BEEF-vdW": 2.44, "r²SCAN+rVV10": 2.62}], "agreement": {"margin": 0.05, "all methods": {"on_each_member's_sign": {"agree": 2, "disagree": 0}, "on_each_pair's_order": {"agree": 1, "disagree": 0}}, "RPBE against rev-vdW-DF2": {"on_each_member's_sign": {"agree": 2, "disagree": 0}, "on_each_pair's_order": {"agree": 1, "disagree": 0}, "mean_difference": -0.075, "mean_absolute_difference_as_percent_of_the_mean_size": 2.4, "mean_absolute_difference_in_changes_between_members_as_percent_of_their_mean_size": 0.7}, "BEEF-vdW against rev-vdW-DF2": {"on_each_member's_sign": {"agree": 2, "disagree": 0}, "on_each_pair's_order": {"agree": 1, "disagree": 0}, "mean_difference": -0.035, "mean_absolute_difference_as_percent_of_the_mean_size": 1.1, "mean_absolute_difference_in_changes_between_members_as_percent_of_their_mean_size": 3.4}, "r²SCAN+rVV10 against rev-vdW-DF2": {"on_each_member's_sign": {"agree": 2, "disagree": 0}, "on_each_pair's_order": {"agree": 1, "disagree": 0}, "mean_difference": 0.195, "mean_absolute_difference_as_percent_of_the_mean_size": 6.1, "mean_absolute_difference_in_changes_between_members_as_percent_of_their_mean_size": 3.4}}}, {"quantity": "the barrier from the shallow state to the deep state, in eV", "methods_and_checks": ["Plane-wave PAW DFT in VASP 6.6.1, with its usual datasets at 450 eV. rev-vdW-DF2 made the structures, from the proposals of the learned potential PET-MAD. RPBE, BEEF-vdW and r²SCAN+rVV10 are single points on those, with all lengths scaled to each one's own lattice. The face is an ideal one, in a small cell with no other defect, and energies are electronic unless they say otherwise. The shallow zone is the first 2 to 3 Å under the face, and the deep one the next as many. The values are for one atom going under, while any others stay on the face. Our check against measurements, mostly quoted ones, had only lone atoms in pure metals, with no halogen and only two on a lattice site. It added the interstitials' zero-point energies. For the deepest H's energy against the enthalpy of solution in the bulk, in 14 cases (H), rev-vdW-DF2 was off by a mean 0.11 eV (24% of their mean size), and by 21% in the changes between them, which met our mark. The first figure is 42% in RPBE, 52% in BEEF-vdW and 23% in r²SCAN+rVV10. For the face's state against the deepest, beside the enthalpy of segregation, in 15 cases (C, S, Si and H), rev-vdW-DF2 was off by a mean 0.29 eV (23% of their mean size), and by 56% in the changes between them, which missed our mark. The first figure is 25% in RPBE, 25% in BEEF-vdW and 30% in r²SCAN+rVV10. Those on a lattice site were off by 0.70 eV (50%) and 0.75 eV (79%), against measurements that we had marked beforehand as weak. For the barriers against measured ones, most of which are of diffusion in the bulk and were set beside the inner hop's, in 15 cases (C, H, N and O), rev-vdW-DF2 was off by a mean 0.24 eV (18% of their mean size), and by 34% in the changes between them, which missed our mark. The first figure is 17% in RPBE, 19% in BEEF-vdW and 19% in r²SCAN+rVV10."], "members": [{"member": "1.3 on each nm²", "note": "The state on the face may be a magnet, as its test with spin gave no usable energy. The shallow state may be a magnet, as its test with spin gave no usable energy.", "rev-vdW-DF2": 1.55, "RPBE": 1.4, "BEEF-vdW": 1.42, "r²SCAN+rVV10": 1.56}, {"member": "5.0 on each nm²", "rev-vdW-DF2": 1.74, "RPBE": 1.67, "BEEF-vdW": 1.67, "r²SCAN+rVV10": 1.89}], "agreement": {"margin": 0.05, "all methods": {"on_each_member's_sign": {"agree": 2, "disagree": 0}, "on_each_pair's_order": {"agree": 1, "disagree": 0}}, "RPBE against rev-vdW-DF2": {"on_each_member's_sign": {"agree": 2, "disagree": 0}, "on_each_pair's_order": {"agree": 1, "disagree": 0}, "mean_difference": -0.11, "mean_absolute_difference_as_percent_of_the_mean_size": 6.7, "mean_absolute_difference_in_changes_between_members_as_percent_of_their_mean_size": 42.1}, "BEEF-vdW against rev-vdW-DF2": {"on_each_member's_sign": {"agree": 2, "disagree": 0}, "on_each_pair's_order": {"agree": 1, "disagree": 0}, "mean_difference": -0.1, "mean_absolute_difference_as_percent_of_the_mean_size": 6.1, "mean_absolute_difference_in_changes_between_members_as_percent_of_their_mean_size": 31.6}, "r²SCAN+rVV10 against rev-vdW-DF2": {"on_each_member's_sign": {"agree": 2, "disagree": 0}, "on_each_pair's_order": {"agree": 1, "disagree": 0}, "mean_difference": 0.08, "mean_absolute_difference_as_percent_of_the_mean_size": 4.9, "mean_absolute_difference_in_changes_between_members_as_percent_of_their_mean_size": 73.7}}}]}